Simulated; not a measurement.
{"formula": "Sc2Co12Si7", "space_group": "P-6", "property": "electric field gradients and quadrupole couplings", "method": {"name": "r²SCAN", "program": "dft", "known_error": "In our tests on 74 crystals, none a known magnet or with a U, 83 quadrupole couplings lay typically 10% from the measured ones, but small ones can be far off, and in four salts with nearly degenerate d orbitals Fe's Mössbauer splittings were mostly 1.6 to 3 times too large."}, "notes": ["The gradients are for atoms at rest. Vzz is the tensor's principal value of largest size. A coupling is the size of eQVzz/h, for the isotope's tabulated quadrupole moment Q (Stone, IAEA, INDC(NDS)-0833, 2021). A site's number counts its element's sites in the structure's order.", "The remaining notes are on the crystal's structure and ground state.", "r²SCAN puts the magnetic metals Cr, Fe and Co too low in energy beside many of their compounds, so one that has been made can seem unstable, most of all where that element is among its competing phases.", "r²SCAN can give a metal moments that are too large, or that the real one lacks, and can choose the wrong order."], "caution": "The crystal's structure or ground state is in some doubt; see the notes after the results.", "values": {"sites": {"Sc1": {"Vzz_1e21_V_per_m2": 0.53, "asymmetry": 0.2, "Vzz_axis": "along c", "isotope": "45Sc", "quadrupole_coupling_size_MHz": 2.84, "highest_NQR_line_MHz": 0.606}, "Sc2": {"Vzz_1e21_V_per_m2": -0.97, "asymmetry": 0.15, "Vzz_axis": "along c", "isotope": "45Sc", "quadrupole_coupling_size_MHz": 5.16, "highest_NQR_line_MHz": 1.1}, "Co1": {"Vzz_1e21_V_per_m2": -3.47, "asymmetry": 0.2, "isotope": "59Co", "quadrupole_coupling_size_MHz": 35.2, "highest_NQR_line_MHz": 7.51}, "Co2": {"Vzz_1e21_V_per_m2": -2.16, "asymmetry": 0.47, "isotope": "59Co", "quadrupole_coupling_size_MHz": 21.9, "highest_NQR_line_MHz": 4.59}, "Co3": {"Vzz_1e21_V_per_m2": -2.05, "asymmetry": 0.22, "isotope": "59Co", "quadrupole_coupling_size_MHz": 20.8, "highest_NQR_line_MHz": 4.44}, "Co4": {"Vzz_1e21_V_per_m2": 5.35, "asymmetry": 0.69, "isotope": "59Co", "quadrupole_coupling_size_MHz": 54.3, "highest_NQR_line_MHz": 11.1}, "Si1": {"Vzz_1e21_V_per_m2": 2.07, "asymmetry": 0.03}, "Si2": {"Vzz_1e21_V_per_m2": -1.74, "asymmetry": 0.48}, "Si3": {"Vzz_1e21_V_per_m2": 2.02, "asymmetry": 0.02}}}, "structure": {"cell": {"a": 8.952, "c": 3.593}, "sites": [["Sc", "1a", 0, 0, 0], ["Sc", "1d", "1/3", "2/3", 0.5], ["Co", "3j", 0.1021, 0.3885, 0], ["Co", "3j", 0.3867, 0.2069, 0], ["Co", "3k", 0.0491, 0.7654, 0.5], ["Co", "3k", 0.5497, 0.1182, 0.5], ["Si", "1e", "2/3", "1/3", 0], ["Si", "3j", 0.0704, 0.6199, 0], ["Si", "3k", 0.2607, 0.0414, 0.5]], "relaxed_in": "r²SCAN", "starting_structure": "a guess, made by putting other elements into a known structure and scaling its cell"}, "ground_state": {"method": "r²SCAN", "program": "dft", "energy_above_hull_meV_per_atom": 14, "magnetic_order": "antiferromagnetic", "kind_of_order_is_decided_in_this_method": false}, "notes_on_the_results": {"notes": ["At Co1, Co2, Co3, Co4, Si1, Si2 and Si3, a coarser mesh of k-points may change the gradient by up to a quarter, or by 0.04 × 10²¹ V/m² where it is small.", "The gradients are those of the magnetic state, whose order, uneven filling of the orbitals or slight distortion can give a site a gradient or an asymmetry that the structure's symmetry forbids. Where it makes a site's atoms differ, the largest is given. Vzz runs from −3.47 to −2.76 at Co1, from −2.16 to −1.62 at Co2, from −2.05 to −1.85 at Co3, from +4.91 to +5.35 at Co4 and from −1.74 to −1.62 at Si2. An NQR line leaves out the hyperfine field of that order, which would split it.", "The remaining notes are on the crystal's structure and ground state.", "The magnetic order is undecided, since the lowest states are too close to rank with confidence."]}, "run_times": {"this_property": ["r²SCAN single point with electric field gradients, 2 runs (42 atoms, spin-polarised): 2.5 min (108 k-points) and 18 min (192 k-points) on 16 vCPUs."]}}